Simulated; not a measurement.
{"formula": "Tl5IBr4", "space_group": "I4/mmm", "property": "band gap", "method": {"name": "HSE06, without phonons or spin–orbit coupling, but for the values that name the coupling", "program": "dft", "known_error": "In our tests on ten halides of Tl or Pb, HSE06 without spin–orbit coupling missed the measured gap by 0.3 eV on average, either way."}, "notes": ["The change that spin–orbit coupling makes to the gap is from HSE06 made self-consistent with it.", "In our tests on five halides of Tl or Pb, HSE06's gap with the coupling was 0.4 to 1.0 eV narrower than the measured one.", "Coordinates of k are in the reciprocal axes of the conventional cell."], "structure": {"cell": {"a": 4.726, "c": 33.324}, "sites": [["Tl", "2a", 0, 0, 0], ["Tl", "4e", 0, 0, 0.1995], ["Tl", "4e", 0, 0, 0.3963], ["I", "2b", 0, 0, 0.5], ["Br", "4e", 0, 0, 0.1], ["Br", "4e", 0, 0, 0.2976]], "relaxed_in": "r²SCAN+rVV10", "starting_structure": "a calculated one from the Alexandria database"}, "values": {"band_gap_eV": 2.26, "gap_type": "direct", "valence_top_at": "zone-boundary point k = (0.5, 0, 0.5)", "conduction_bottom_at": "zone-boundary point k = (0.5, 0, 0.5)", "least_direct_gap_eV": 2.26, "band_gap_with_spin_orbit_eV": 1.99, "least_direct_gap_with_spin_orbit_eV": 1.99}, "ground_state": {"method": "r²SCAN+rVV10", "program": "dft", "energy_above_hull_meV_per_atom": 39, "band_gap_eV": 1.89, "band_gap_with_spin_orbit_eV": 1.62, "magnetic_order": "none"}, "notes_on_the_results": {"notes": ["The remaining notes are on the crystal's structure and ground state.", "Another structure of this formula, one from Alexandria in space group C2/m, lies 8 meV per atom below the crystal."]}, "run_times": {"this_property": ["HSE06 single point with band energies (10 atoms, 25 k-points, bands at 1 k-point): 17 s on 16 vCPUs (Intel Xeon).", "HSE06+SOC single point with band energies (10 atoms, 25 k-points, bands at 1 k-point): 85 s on 32 vCPUs (Intel Xeon).", "Together these used 50 vCPU-minutes."]}}